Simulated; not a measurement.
{"formula": "Zr2FeP", "space_group": "P2_1/m", "property": "altermagnetism and spin splitting", "method": {"name": "r²SCAN", "program": "dft", "known_error": "Its classing of a given order agreed with a second analysis for all 137 antiferromagnets in our tests, so it is as sure as the calculated order and structure."}, "notes": ["The remaining notes are on the crystal's structure and ground state.", "r²SCAN puts the magnetic metals Cr, Fe and Co too low in energy beside many of their compounds, so one that has been made can seem unstable, most of all where that element is among its competing phases.", "r²SCAN can give a metal moments that are too large, or that the real one lacks, and can choose the wrong order."], "structure": {"cell": {"a": 5.326, "b": 3.599, "c": 7.604, "beta": 109.69}, "sites": [["Zr", "2e", 0.2135, 0.25, 0.4257], ["Zr", "2e", 0.7178, 0.25, 0.931], ["Fe", "2e", 0.1287, 0.25, 0.7836], ["P", "2e", 0.6379, 0.25, 0.2861]], "relaxed_in": "r²SCAN", "starting_structure": "a calculated one from the Alexandria database"}, "values": {"is_altermagnet": false, "largest_spin_moment_within_a_sphere_μB": 2.12}, "ground_state": {"method": "r²SCAN", "program": "dft", "energy_above_hull_meV_per_atom": 124, "magnetic_order": "antiferromagnetic"}, "notes_on_the_results": {"notes": ["In the calculated order, spins are parallel out to 3.60 Å, and opposed in all of the Fe–Fe pairs at 4.36 Å and in all at 4.44 Å. The real crystal's pattern can be another.", "It isn't an altermagnet, since an inversion takes one spin's atoms to the other's, which makes the two spins' bands the same at every k-point. None of the orders that were searched is one."]}}